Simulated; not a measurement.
{"formula": "CaTiN2", "space_group": "P4/nmm", "property": "band gap under pressure", "method": {"name": "r²SCAN, from cells of slightly less and more volume with the shape and atoms relaxed, at 0 K", "program": "dft", "known_error": "In our tests of r²SCAN on nine mostly stiff crystals without moments, the gap's dE/d ln V was on average 1.0 eV from the measured one and its dE/dP 7 meV per GPa, though a soft crystal's error per GPa can be many times that."}, "notes": ["The remaining notes are on the crystal's structure and ground state.", "A measured crystal that otherwise matches it is reported with a distortion to a lower symmetry, which the calculated one lacks.", "The gap in r²SCAN is typically 20 to 30% too narrow, by our tests."], "caution": "Some of these results are doubtful; see the notes after them.", "structure": {"origin_choice": 2, "cell": {"a": 3.779, "c": 7.528}, "sites": [["Ca", "2c", 0.25, 0.25, 0.3501], ["Ti", "2c", 0.25, 0.25, 0.9076], ["N", "2a", 0.75, 0.25, 0], ["N", "2c", 0.25, 0.25, 0.6638]], "relaxed_in": "r²SCAN", "starting_structure": "a calculated one from the Alexandria database"}, "values": {"gap_slope_with_pressure_meV_per_GPa": -6.8, "gap_slope_with_log_volume_eV": 0.96, "least_direct_gap_slope_with_log_volume_eV": 0.96, "hydrostatic_bulk_modulus_GPa": 142}, "ground_state": {"method": "r²SCAN", "program": "dft", "energy_above_hull_meV_per_atom": 0, "band_gap_eV": 1.18, "magnetic_order": "none"}, "notes_on_the_results": {"notes": ["With 2% less and more volume (steps of 0.02 in ln V), and the shape and atoms relaxed, the pressure changes by +2.94 and −2.73 GPa, which is a bulk modulus of 142 GPa. Each 1% of volume changes a by 0.29% and c by 0.41%.", "The r²SCAN gap changes by −21 meV when squeezed and by +18 meV when stretched, so dE/d ln V is 0.96 eV and dE/dP is −6.8 meV per GPa.", "The gap stays direct, so the least direct gap has nearly the same slope.", "In this method a strain lowers the structure's energy, so it is mechanically unstable, and these results are for it with its symmetry kept.", "A slope of under 1 eV in the volume is within the method's error, so even its sign is unsure."]}, "run_times": {"this_property": ["r²SCAN relaxation in a fixed cell, 5 runs (8 atoms, 384 k-points): from 9 s (1 step) to 16 s (5 steps) on 4 vCPUs (AMD EPYC), summing to 63 s.", "r²SCAN single point with band energies, 3 runs (8 atoms, bands at 43 k-points): from 7 s (72 k-points) to 8 s (100 k-points) on 4 vCPUs (AMD EPYC), summing to 23 s.", "Together these used 5.7 vCPU-minutes."]}}